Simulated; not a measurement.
{"formula": "SrFeNb2N4", "space_group": "Cmcm", "property": "band gap", "method": {"name": "HSE06, without phonons or spin–orbit coupling", "program": "dft", "known_error": "In our tests HSE06 left no gap in two magnets that are measured to have one of about 1 eV or more."}, "notes": ["The calculation keeps the crystal's symmetry, so it could miss a gap that needs orbitals or charges to order, or atoms to pair.", "The remaining notes are on the crystal's structure and ground state.", "A non-collinear magnetic order, of which none was calculated, may be lower.", "r²SCAN can give a metal moments that are too large, or that the real one lacks, and can choose the wrong order."], "caution": "The crystal's structure or ground state is in some doubt; see the notes after the results.", "structure": {"cell": {"a": 3.192, "b": 10.913, "c": 10.899}, "sites": [["Sr", "4c", 0, 0.1026, 0.25], ["Fe", "4c", 0, 0.8353, 0.25], ["Nb", "8f", 0, 0.3694, 0.0462], ["N", "4a", 0, 0, 0], ["N", "4c", 0, 0.4275, 0.25], ["N", "8f", 0, 0.2691, 0.6083]], "relaxed_in": "r²SCAN", "starting_structure": "a calculated one from the Alexandria database"}, "values": {"band_gap_eV": 0.0}, "ground_state": {"method": "r²SCAN", "program": "dft", "energy_above_hull_meV_per_atom": 53, "band_gap_eV": 0.0, "magnetic_order": "antiferromagnetic"}, "notes_on_the_results": {"notes": ["The valence and conduction bands overlap, by at least 0.33 eV.", "The remaining notes are on the crystal's structure and ground state.", "In its magnetic order, a distortion shifts atoms by up to 0.03 Å, which is averaged out in the structure that is given.", "Without a U, r²SCAN may turn an insulating nitride with moments into a metal: in our tests HSE06 opened a gap of over 0.3 eV in 12 of 40 such metals."]}, "run_times": {"this_property": ["HSE06 single point with band energies, 2 runs (32 atoms, 50 k-points, bands at 16 k-points, spin-polarised): 3.0 to 3.4 min each on 32 vCPUs (Intel Xeon).", "PBEsol+U single point, 5 runs (32 atoms, 8 k-points, spin-polarised): 11 to 26 s each on 4 vCPUs (Intel Xeon), summing to 88 s.", "PBEsol+U search for the lowest filling of the orbitals (32 atoms, 8 k-points, spin-polarised, light settings): 8.8 min on 4 vCPUs (Intel Xeon).", "Together these used 4.1 vCPU-hours."]}}